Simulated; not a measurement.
{"material": "amorphous Ge₄₈Te₅₂", "family": "selector and phase-change alloys", "design": {"base": "Te", "second": "Ge", "second_percent": 48, "third": null, "third_percent": 0, "fourth": null, "fourth_percent": 0}, "nominal_atomic_percent": {"Ge": 48.0, "Te": 52.0}, "method": "One cell of this glass, which learned potentials quenched from the melt and DFT then relaxed. One cell's values scatter about the glass's. The melts were cooled under a load, which was chosen to bring six trial glasses near their measured densities. So fast a quench leaves more disorder than a real glass has, and the composition may really crystallise or unmix. VASP then calculated the cells in r²SCAN+rVV10 at one k-point, without spin. A cell counts as relaxed if no force is over 0.15 eV/Å. A learned potential proposes how the ions follow a strain or a field, and directions in which it slides are pinned. That can leave one cell's modulus a fifth too high. The moduli are Voigt's averages, an upper bound. Neighbours are counted within 0.4 Å of the sum of their covalent radii but not across four-membered rings, and their means are over the atoms. The mean bond length averages each kind of bond's median. The formation energy is from the elements' crystals and molecules, whose runs had their own cutoff and k-meshes, with no correction. The electrons' responses are plain r²SCAN's. The spectrum is of independent electrons on a finer mesh, with the empty bands raised by HSE06's shift. Tauc's line is fitted where α is 100,000 to 400,000 per cm. The index is at 1550 nm, from that spectrum alone. The index leaves out the defects' absorption, below the Tauc gap or under 0.25 eV in r²SCAN. A nearly gapless cell's index can be a fifth from the others'.", "check_against_measurements": {"summary": "Against measurements on chalcogenide films and glasses, this method's mean error, and its root-mean-square error in a change, were: density 3% low and 4% (32 cases, and 1 with no value); Young's modulus 14% low and 20% (32 cases); index 7% high and 11% (18 cases); dielectric constant κ 4% high and 24% (8 cases, and 2 with no value); Tauc gap 22% low and 29% (27 cases). Over amorphous materials of all sorts, they were 1% high and 2% for 50 bond lengths, and 1% high and 13% for 53 coordination numbers. Between like materials the Tauc gap did no better than predicting no change. There were too few cases to judge dielectric constant κ. No formation energy or thermal conductivity was compared.", "properties": {"density": {"bar": "met", "least_change_taken_as_resolved": "10%"}, "Young's modulus": {"bar": "missed, with an error in a change of 20%, against a bar of 13% and 44% for predicting no change", "least_change_taken_as_resolved": "22%"}, "refractive index": {"bar": "missed, with an error in a change of 11%, against a bar of 3.5% and 22% for predicting no change", "least_change_taken_as_resolved": "13%"}, "mean bond length": {"bar": "missed, with an error in a change of 2.7% among films, against a bar of 2% and 22% for predicting no change", "least_change_taken_as_resolved": "4%"}, "mean coordination number": {"bar": "missed, with an error in a change of 13% (15% among films), against a bar of 10% and 69% for predicting no change", "least_change_taken_as_resolved": "17%"}}, "failed": {"Tauc gap, between like materials": "an error in a change of 29%, against a bar of 9% and 24% for predicting no change"}}, "atoms_in_the_cell": {"Ge": 48, "Te": 52}, "density_g_per_cm3": 5.719, "youngs_modulus_gpa": 36.37, "mean_coordination": 3.0, "mean_bond_length_angstrom": 2.735, "formation_energy_ev_per_atom": 0.057, "bulk_modulus_gpa": 26.043, "shear_modulus_gpa": 14.35, "failures": [], "structure_from_the_learned_potential": {"cubic_cell_side_angstrom": 14.3, "positions_angstrom": {"Ge": [[14.192, 11.92, 1.884], [3.481, 4.916, 4.284], [11.909, 7.22, 9.911], [4.126, 0.493, 0.217], [2.839, 8.631, 9.797], [12.051, 12.928, 3.194], [6.054, 7.758, 4.259], [11.198, 11.471, 12.989], [1.326, 5.34, 1.988], [9.877, 12.065, 2.446], [4.462, 2.691, 11.578], [8.516, 13.679, 1.026], [11.776, 5.905, 1.081], [0.042, 8.926, 12.589], [11.068, 0.769, 4.049], [8.044, 5.278, 8.072], [3.488, 6.644, 11.312], [13.225, 12.16, 8.528], [7.589, 5.05, 12.032], [5.508, 12.988, 7.584], [6.938, 3.471, 4.517], [4.935, 2.597, 7.758], [11.727, 4.449, 12.642], [5.115, 11.198, 0.392], [2.887, 9.499, 5.775], [9.216, 7.772, 1.929], [9.751, 1.292, 12.073], [9.388, 11.705, 8.884], [11.349, 2.987, 8.924], [6.356, 9.094, 11.724], [5.752, 12.988, 11.679], [3.434, 13.14, 5.864], [10.39, 0.208, 6.374], [1.709, 8.746, 3.735], [5.936, 7.223, 0.428], [8.434, 1.526, 7.266], [3.234, 12.924, 3.356], [6.111, 8.874, 8.038], [12.157, 8.095, 4.5], [13.546, 9.316, 2.823], [6.105, 3.278, 1.257], [9.752, 8.647, 4.27], [14.215, 0.233, 4.965], [1.736, 0.942, 8.875], [1.007, 3.103, 10.034], [10.11, 12.089, 6.493], [14.19, 6.501, 9.119], [1.309, 4.266, 13.85]], "Te": [[10.891, 9.909, 1.323], [12.96, 2.489, 4.281], [6.938, 9.279, 2.095], [11.597, 5.658, 3.774], [9.227, 3.766, 5.962], [8.159, 7.515, 5.957], [0.904, 13.108, 10.041], [3.489, 6.993, 2.57], [2.034, 1.927, 12.674], [5.561, 13.375, 2.247], [10.051, 5.313, 10.016], [4.272, 0.409, 9.454], [8.543, 11.129, 4.606], [7.239, 5.391, 2.576], [13.582, 8.135, 6.707], [11.098, 8.781, 8.001], [7.231, 2.916, 9.328], [5.251, 10.394, 5.352], [3.727, 2.926, 2.65], [0.412, 9.572, 9.924], [9.001, 1.499, 2.71], [8.199, 7.428, 13.199], [12.362, 11.412, 5.35], [11.292, 12.63, 10.396], [5.35, 5.084, 6.097], [12.689, 0.429, 7.58], [13.884, 11.783, 13.472], [6.406, 0.629, 5.823], [4.059, 8.689, 13.327], [2.99, 7.508, 7.42], [11.692, 8.41, 12.223], [3.285, 4.362, 9.363], [9.358, 3.502, 13.684], [2.544, 10.686, 2.102], [4.596, 10.58, 9.699], [7.736, 13.605, 9.408], [0.949, 5.138, 4.754], [6.398, 0.997, 12.998], [14.054, 7.41, 1.032], [13.156, 3.477, 0.517], [8.475, 9.381, 9.556], [5.065, 4.707, 13.464], [7.41, 11.373, 13.147], [1.459, 11.529, 6.449], [0.681, 6.005, 11.809], [12.311, 2.11, 11.289], [10.878, 14.101, 14.09], [3.347, 12.606, 13.108], [2.158, 1.245, 6.196], [6.084, 6.736, 9.889], [1.3, 0.039, 2.263], [13.625, 4.087, 7.984]]}}, "structure_relaxed_by_dft": {"cubic_cell_side_angstrom": 14.324, "positions_angstrom": {"Ge": [[14.251, 11.984, 1.802], [3.648, 4.806, 4.192], [11.877, 7.32, 9.899], [3.83, 0.371, 0.219], [2.933, 8.668, 9.845], [12.167, 12.995, 3.178], [5.894, 7.908, 4.416], [11.122, 11.55, 12.881], [1.197, 5.153, 2.135], [9.974, 12.1, 2.329], [4.494, 2.684, 11.581], [8.611, 13.696, 0.841], [11.804, 5.797, 0.894], [0.138, 8.907, 12.628], [11.128, 0.868, 3.96], [7.978, 5.272, 8.02], [3.549, 6.701, 11.395], [13.275, 12.249, 8.533], [7.639, 5.099, 12.038], [5.576, 13.148, 7.691], [6.989, 3.442, 4.65], [5.097, 2.62, 7.88], [11.766, 4.412, 12.619], [5.011, 11.161, 0.5], [2.829, 9.475, 5.787], [9.208, 7.651, 2.057], [9.758, 1.348, 11.986], [9.418, 11.762, 8.822], [11.331, 3.105, 8.892], [6.354, 9.116, 11.78], [5.74, 12.984, 11.772], [3.442, 13.115, 5.898], [10.415, 0.216, 6.273], [1.598, 8.55, 3.785], [5.962, 7.159, 0.489], [8.613, 1.559, 7.461], [3.17, 12.94, 3.361], [6.267, 8.987, 8.118], [12.076, 8.091, 4.435], [13.313, 9.342, 2.659], [6.152, 3.162, 1.116], [9.667, 8.757, 4.308], [14.226, 0.294, 4.959], [1.699, 0.964, 8.873], [1.006, 3.227, 9.998], [10.148, 12.101, 6.383], [14.153, 6.648, 9.157], [1.294, 4.206, 13.879]], "Te": [[10.825, 9.818, 1.202], [13.021, 2.624, 4.299], [6.84, 9.191, 2.174], [11.278, 5.742, 3.592], [9.278, 3.806, 6.047], [8.092, 7.635, 6.013], [0.779, 13.248, 10.245], [3.463, 6.849, 2.497], [2.012, 1.901, 12.592], [5.509, 13.318, 2.192], [10.055, 5.404, 9.993], [4.223, 0.449, 9.553], [8.53, 11.277, 4.429], [7.252, 5.181, 2.558], [13.588, 8.099, 6.644], [11.131, 8.902, 7.968], [7.287, 3.035, 9.601], [5.198, 10.453, 5.343], [4.015, 2.633, 2.779], [0.513, 9.671, 9.974], [8.961, 1.451, 2.66], [8.22, 7.458, 13.295], [12.457, 11.418, 5.295], [11.285, 12.81, 10.33], [5.401, 5.049, 6.172], [12.776, 0.439, 7.44], [13.861, 11.718, 13.428], [6.54, 0.676, 5.906], [4.066, 8.624, 13.393], [2.975, 7.498, 7.481], [11.786, 8.413, 12.261], [3.371, 4.32, 9.343], [9.346, 3.545, 13.681], [2.41, 10.624, 2.162], [4.691, 10.66, 9.797], [7.675, 13.567, 9.562], [1.162, 5.012, 4.934], [6.33, 0.946, 13.108], [14.107, 7.267, 1.064], [13.149, 3.37, 0.499], [8.581, 9.467, 9.704], [5.055, 4.714, 13.46], [7.344, 11.399, 13.3], [1.456, 11.546, 6.592], [0.696, 5.88, 11.752], [12.343, 2.122, 11.185], [10.971, 14.208, 13.974], [3.307, 12.458, 13.074], [2.202, 1.233, 6.212], [6.081, 6.882, 9.978], [1.327, 0.085, 2.054], [13.61, 4.261, 7.956]]}}, "run_times": ["melt and quench on a learned NEP in LAMMPS, and an anneal on PET-MAD-S 1.6, 6 runs (100 atoms): 941 to 1,327 s each on 4 vCPUs (AMD EPYC).", "r²SCAN+rVV10 relaxation in VASP, 6 runs (100 atoms): 677 to 1,501 s each on 16 vCPUs (AMD EPYC, Intel Xeon).", "r²SCAN response to a field in VASP (100 atoms): 2,201 s on 16 vCPUs (AMD EPYC).", "r²SCAN+rVV10 force constants in VASP (100 atoms): 415 s on 16 vCPUs (AMD EPYC).", "r²SCAN+rVV10 elastic constants in VASP, 6 runs (100 atoms): 776 to 1,360 s each on 16 vCPUs (AMD EPYC, Intel Xeon).", "HSE06 levels in VASP, 4 runs (100 atoms): 151 to 195 s each on 16 vCPUs (AMD EPYC, Intel Xeon).", "r²SCAN optical spectrum in VASP, 4 runs (100 atoms): 371 to 594 s each on 16 vCPUs (AMD EPYC, Intel Xeon).", "r²SCAN response to a field in VASP, with no result, 3 runs: 56 to 70 s each on 16 vCPUs (AMD EPYC, Intel Xeon)."]}